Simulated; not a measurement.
{"formula": "RbLiCrO4", "space_group": "P31c", "property": "infrared spectrum", "method": {"name": "r²SCAN, from the harmonic vibrations at Γ and the Born charges", "program": "dft", "known_error": "In our tests of r²SCAN on 200 measured infrared and Raman lines of 41 crystals, half of the frequencies were within 1.6% and nine in ten within 7%, soft ones worst, but no intensity was compared with a measurement."}, "notes": ["By symmetry, the optical modes are 6A1 + 13E, seen in both Raman and infrared spectra; and 7A2, seen in neither.", "Only a few kinds of bond are examined in naming a mode's motion, so it may also stretch others.", "The lines are at their harmonic, transverse frequencies. Stability away from Γ wasn't calculated. Intensities are areas, averaged over directions and for a mole of the formula as it's written. A relative one has the largest as 100, and is null where symmetry forbids the line. Brackets give the direction of the field that is absorbed. Only the main shares of the kinetic energy are given.", "The remaining notes are on the crystal's structure and ground state.", "In a chromate or an alkali metal's vanadate, the gap in r²SCAN can be too wide, as four were by 15 to 23% in our tests."], "structure": {"cell": {"a": 5.365, "c": 9.187}, "sites": [["Rb", "2a", 0, 0, 0], ["Li", "2b", "1/3", "2/3", 0.1849], ["Cr", "2b", "1/3", "2/3", 0.7966], ["O", "2b", "1/3", "2/3", 0.9753], ["O", "6c", 0.0371, 0.3841, 0.7397]], "relaxed_in": "r²SCAN", "starting_structure": "a calculated one from the Materials Project"}, "values": {"infrared_active_lines": 19, "strongest_line_cm-1": 919, "its_intensity_km_per_mol": 974, "total_intensity_km_per_mol": 3351, "highest_polar_longitudinal_frequency_cm-1": 993, "lines": [{"frequency_cm-1": 52, "symmetry": "E (⊥ c)", "relative_intensity": 0, "raman_active": true, "kinetic_energy": "O 71%, Rb 20%", "motion": "turns CrO₄ groups"}, {"frequency_cm-1": 67, "symmetry": "E (⊥ c)", "relative_intensity": 0, "raman_active": true, "kinetic_energy": "O 53%, Cr 23%, Rb 21%"}, {"frequency_cm-1": 77, "symmetry": "E (⊥ c)", "relative_intensity": 0, "raman_active": true, "kinetic_energy": "Rb 59%, O 38%"}, {"frequency_cm-1": 94, "symmetry": "E (⊥ c)", "relative_intensity": 7, "raman_active": true, "kinetic_energy": "Rb 56%, O 24%, Cr 18%"}, {"frequency_cm-1": 94, "symmetry": "A2", "relative_intensity": null, "raman_active": false, "kinetic_energy": "Rb 96%"}, {"frequency_cm-1": 98, "symmetry": "A1 (∥ c)", "relative_intensity": 4, "raman_active": true, "kinetic_energy": "Rb 58%, O 23%, Cr 17%"}, {"frequency_cm-1": 133, "symmetry": "E (⊥ c)", "relative_intensity": 0, "raman_active": true, "kinetic_energy": "O 89%", "motion": "turns CrO₄ groups"}, {"frequency_cm-1": 146, "symmetry": "A2", "relative_intensity": null, "raman_active": false, "kinetic_energy": "O 53%, Cr 43%", "motion": "shifts CrO₄ groups"}, {"frequency_cm-1": 208, "symmetry": "A2", "relative_intensity": null, "raman_active": false, "kinetic_energy": "O 95%", "motion": "turns CrO₄ groups"}, {"frequency_cm-1": 211, "symmetry": "A1 (∥ c)", "relative_intensity": 0, "raman_active": true, "kinetic_energy": "O 98%", "motion": "turns CrO₄ groups"}, {"frequency_cm-1": 339, "symmetry": "E (⊥ c)", "relative_intensity": 2, "raman_active": true, "kinetic_energy": "O 79%, Li 20%", "motion": "bends CrO₄ groups"}, {"frequency_cm-1": 352, "symmetry": "E (⊥ c)", "relative_intensity": 8, "raman_active": true, "kinetic_energy": "O 77%, Li 22%", "motion": "bends CrO₄ groups"}, {"frequency_cm-1": 368, "symmetry": "A2", "relative_intensity": null, "raman_active": false, "kinetic_energy": "O 48%, Li 39%", "motion": "bends CrO₄ groups"}, {"frequency_cm-1": 386, "symmetry": "E (⊥ c)", "relative_intensity": 6, "raman_active": true, "kinetic_energy": "O 66%, Cr 18%, Li 16%", "motion": "bends CrO₄ groups"}, {"frequency_cm-1": 392, "symmetry": "A1 (∥ c)", "relative_intensity": 20, "raman_active": true, "kinetic_energy": "O 50%, Li 44%"}, {"frequency_cm-1": 398, "symmetry": "E (⊥ c)", "relative_intensity": 7, "raman_active": true, "kinetic_energy": "O 65%, Li 18%, Cr 17%", "motion": "bends CrO₄ groups"}, {"frequency_cm-1": 417, "symmetry": "A1 (∥ c)", "relative_intensity": 12, "raman_active": true, "kinetic_energy": "Li 50%, O 32%, Cr 19%"}, {"frequency_cm-1": 463, "symmetry": "E (⊥ c)", "relative_intensity": 29, "raman_active": true, "kinetic_energy": "Li 57%, O 38%"}, {"frequency_cm-1": 464, "symmetry": "A2", "relative_intensity": null, "raman_active": false, "kinetic_energy": "Li 58%, O 32%"}, {"frequency_cm-1": 465, "symmetry": "E (⊥ c)", "relative_intensity": 10, "raman_active": true, "kinetic_energy": "Li 58%, O 38%"}, {"frequency_cm-1": 915, "symmetry": "A1 (∥ c)", "relative_intensity": 60, "raman_active": true, "kinetic_energy": "O 76%, Cr 24%", "motion": "stretches Cr–O"}, {"frequency_cm-1": 917, "symmetry": "E (⊥ c)", "relative_intensity": 56, "raman_active": true, "kinetic_energy": "O 66%, Cr 34%", "motion": "stretches Cr–O antisymmetrically"}, {"frequency_cm-1": 919, "symmetry": "E (⊥ c)", "relative_intensity": 100, "raman_active": true, "kinetic_energy": "O 66%, Cr 34%", "motion": "stretches Cr–O antisymmetrically"}, {"frequency_cm-1": 926, "symmetry": "A2", "relative_intensity": null, "raman_active": false, "kinetic_energy": "O 99%", "motion": "stretches Cr–O symmetrically"}, {"frequency_cm-1": 929, "symmetry": "A1 (∥ c)", "relative_intensity": 23, "raman_active": true, "kinetic_energy": "O 92%", "motion": "stretches Cr–O"}, {"frequency_cm-1": 991, "symmetry": "A2", "relative_intensity": null, "raman_active": false, "kinetic_energy": "O 70%, Cr 30%", "motion": "stretches Cr–O antisymmetrically"}]}, "ground_state": {"method": "r²SCAN", "program": "dft", "energy_above_hull_meV_per_atom": 0, "magnetic_order": "none"}, "notes_on_the_results": {"notes": ["The Born charges, as means over directions and each element's atoms, are 1.26 for Rb, 1.28 for Li, 2.93 for Cr and −1.37 for O. A line's dipole needn't follow from the mean Born charges, since their principal values run from −2.84 to −0.62 for O."]}, "run_times": {"this_property": ["r²SCAN DFPT Γ-point phonons, permittivity and Born charges with their ground state (14 atoms, 48 k-points, further k-points of its own for the field's response): 29 s on 16 vCPUs (AMD EPYC)."]}}